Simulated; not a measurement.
{"formula": "Zr2OS3", "space_group": "C2/m", "property": "relaxed structure and formation energy", "method": {"name": "r²SCAN", "program": "dft", "known_error": "On compounds other than oxides and halides in our tests, it missed measured formation enthalpies by 0.06 eV per atom and volumes by 1.6% on average. Its competing phases and elements may have used one too. Put on one zero, their energies agreed within 0.13 meV per atom in nine of ten, but about one magnetic run in fifty ended in another state."}, "notes": ["A learned potential took the relaxation's first steps, and DFT finished it. No distortion of lower symmetry was looked for, except any that an order of spins or orbitals brings, so the crystal may be unstable against one.", "The hull is built from a list of measured and predicted phases of these elements, in the same method. Most of those were relaxed by a learned potential and then loosely by DFT, which in a few left the potential's cell as it was.", "In our tests the cohesive energies of 22 transition metals missed by 0.4 eV per atom on average, and a compound carries its elements' errors in proportion.", "A label such as Zr1 counts that element's sites, in the structure's order.", "The formation energy is relative to ω-Zr (lower in r²SCAN than its usual form), O₂ molecules and orthorhombic S₈.", "Our list of phases has no other structure of this formula, so none was compared.", "The gap in r²SCAN is typically 20 to 30% too narrow, by our tests."], "structure": {"cell": {"a": 14.37, "b": 3.705, "c": 9.599, "beta": 117.14}, "sites": [["Zr", "4i", 0.0967, 0, 0.4405], ["Zr", "4i", 0.3541, 0, 0.188], ["O", "4i", 0.0698, 0, 0.6446], ["S", "4i", 0.1559, 0, 1.0009], ["S", "4i", 0.2749, 0, 0.3806], ["S", "4i", 0.4512, 0, 0.7602]], "relaxed_in": "r²SCAN", "before_relaxation": {"source": "a calculated one from the Alexandria database", "space_group": "C2/m", "cell": {"a": 14.495, "b": 3.712, "c": 9.706, "beta": 117.69}, "sites": [["Zr", "4i", 0.097, 0, 0.4404], ["Zr", "4i", 0.3527, 0, 0.1885], ["O", "4i", 0.071, 0, 0.6452], ["S", "4i", 0.1554, 0, 1], ["S", "4i", 0.2734, 0, 0.38], ["S", "4i", 0.4521, 0, 0.7603]]}}, "values": {"formation_energy_eV_per_atom": -2.214, "energy_above_hull_meV_per_atom": 81, "cohesive_energy_eV_per_atom": 6.06, "band_gap_eV": 1.4, "gap_is_direct": false, "least_direct_gap_eV": 1.61, "density_g_per_cm3": 4.3, "volume_Å3_per_atom": 18.95, "magnetic_order": "none", "dimensions_of_bonding": 3, "is_polar": false, "nearest_neighbours_Å": {"Zr–O": 2.15, "Zr–S": 2.53}, "neighbours": {"Zr1": "2 O at 2.15 and 2.16 Å (73° apart) and 5 S (2 at 2.53, 2 at 2.63 and 1 at 2.87 Å)", "Zr2": "2 O at 2.37 Å and 5 S at 2.55 to 2.61 Å", "O": "4 Zr (1 at 2.15, 1 at 2.16 and 2 at 2.37 Å)", "S1": "3 Zr (2 at 2.55 and 1 at 2.58 Å)", "S2": "4 Zr (1 at 2.57, 2 at 2.63 and 1 at 2.87 Å)", "S3": "3 Zr (2 at 2.53 and 1 at 2.61 Å)"}, "shortest_distances_of_other_pairs_Å": {"Zr–Zr": 3.45}, "lowest_mixture_of_other_formulas": [{"formula": "ZrS2", "space_group": "P-3m1", "share_of_atoms": 0.5, "formation_energy_eV_per_atom": -1.793, "structure_is_from": "the Materials Project"}, {"formula": "ZrOS", "space_group": "P2_13", "share_of_atoms": 0.5, "formation_energy_eV_per_atom": -2.798, "structure_is_from": "the Materials Project"}], "energy_above_that_mixture_meV_per_atom": 81}, "notes_on_the_results": {"notes": ["Through its 2 O and 5 S, Zr1 shares edges with 9 Zr, and a corner with 1 Zr. Through its 2 O and 5 S, Zr2 shares edges with 8 Zr, and a corner with 1 Zr.", "No moments survive from a start with parallel spins.", "The band gap is indirect, from Γ to a point near k = (1, 0.22, −0.48). The least direct gap lies at Γ. Here k is in the reciprocal axes of the conventional cell."]}, "run_times": {"relaxation_and_ground_state": ["The learned potential PET-MAD, first guess at the structure, which DFT may not use (12 atoms): 13 s on 4 vCPUs (AMD EPYC).", "r²SCAN single point, 2 runs (12 atoms): 14 s (48 k-points, spin-polarised) and 27 s (200 k-points) on 4 vCPUs.", "r²SCAN relaxation (12 atoms, 48 k-points, 6 steps): 19 s on 4 vCPUs (AMD EPYC).", "r²SCAN single point with band energies (12 atoms, 48 k-points, bands at 89 k-points): 10 s on 16 vCPUs (AMD EPYC).", "r²SCAN single point with band energies, 2 runs (12 atoms, 48 k-points): 10 s (bands at 31 k-points) and 11 s (bands at 15 k-points) on 4 vCPUs (AMD EPYC).", "Together these used 8.9 vCPU-minutes."]}}